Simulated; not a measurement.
{"formula": "Ba3Mn2ScO9", "space_group": "P6_3/mmc", "property": "electric field gradients and quadrupole couplings", "method": {"name": "r²SCAN+U (U = 1.7 eV on Mn)", "program": "dft", "known_error": "These runs use the DFT code's usual PAW data, as the ground state did."}, "notes": ["The gradients are for atoms at rest. Vzz is the tensor's principal value of largest size. A coupling is the size of eQVzz/h, for the isotope's tabulated quadrupole moment Q (Stone, IAEA, INDC(NDS)-0833, 2021). A site's number counts its element's sites in the structure's order.", "The gradients are those of the magnetic state, whose order, uneven filling of the orbitals or slight distortion can give a site a gradient or an asymmetry that the structure's symmetry forbids. Where it makes a site's atoms differ, the largest is given. An NQR line leaves out the hyperfine field of that order, which would split it.", "The remaining notes are on the crystal's structure and ground state.", "r²SCAN+U can choose the wrong magnetic order, or give one to a crystal that really has none."], "caution": "Some of these results are doubtful; see the notes after them.", "values": {"sites": {"Ba1": {"Vzz_1e21_V_per_m2": 0.1, "asymmetry": 0.0, "isotope": "137Ba", "quadrupole_coupling_size_MHz": 0.548, "highest_NQR_line_MHz": 0.274}, "Ba2": {"Vzz_1e21_V_per_m2": 4.32, "asymmetry": 0.0, "isotope": "137Ba", "quadrupole_coupling_size_MHz": 24.7, "highest_NQR_line_MHz": 12.3}, "Mn": {"Vzz_1e21_V_per_m2": -0.26, "asymmetry": 0.0, "isotope": "55Mn", "quadrupole_coupling_size_MHz": 2.05, "highest_NQR_line_MHz": 0.616}, "Sc": {"Vzz_1e21_V_per_m2": 0.78, "asymmetry": 0.0, "Vzz_axis": "along c", "isotope": "45Sc", "quadrupole_coupling_size_MHz": 4.16, "highest_NQR_line_MHz": 0.892}, "O1": {"Vzz_1e21_V_per_m2": -4.11, "asymmetry": 0.2, "isotope": "17O", "quadrupole_coupling_size_MHz": 2.54, "highest_NQR_line_MHz": 0.757}, "O2": {"Vzz_1e21_V_per_m2": 4.57, "asymmetry": 0.16, "isotope": "17O", "quadrupole_coupling_size_MHz": 2.83, "highest_NQR_line_MHz": 0.844}}}, "structure": {"cell": {"a": 5.737, "c": 13.977}, "sites": [["Ba", "2b", 0, 0, 0.25], ["Ba", "4f", "1/3", "2/3", 0.0921], ["Mn", "4f", "1/3", "2/3", 0.6575], ["Sc", "2a", 0, 0, 0], ["O", "6h", 0.5218, 0.0436, 0.25], ["O", "12k", 0.1738, 0.3476, 0.5853]], "relaxed_in": "r²SCAN+U (U = 1.7 eV on Mn)", "starting_structure": "a guess, made by putting other elements into another crystal's structure, and relaxing or resizing it with learned potentials"}, "ground_state": {"method": "r²SCAN+U", "program": "dft", "energy_above_hull_meV_per_atom": 4, "magnetic_order": "ferromagnetic"}, "notes_on_the_results": {"notes": ["At Ba1, Ba2, Mn, O1 and O2, a coarser mesh of k-points may change the gradient by up to a quarter, or by 0.04 × 10²¹ V/m² where it is small.", "The remaining notes are on the crystal's structure and ground state.", "The electrons with a U may settle in several states, and this is the lowest that a search found in this cell.", "The ground state's Fermi level lies about 0.4 eV below a gap of about 2.6 eV, with 2 holes between them for every 30 atoms.", "The crystal comes out as a metal with its U, which suits insulators: a U favours moments, and an order of charges or orbitals that would open a gap can be missed."]}, "run_times": {"this_property": ["r²SCAN+U single point with electric field gradients (30 atoms, 324 k-points, spin-polarised): 7.2 min on 4 vCPUs (Intel Xeon).", "r²SCAN+U single point with electric field gradients on a coarser k-mesh as a check (30 atoms, 147 k-points, spin-polarised): 3.1 min on 4 vCPUs (Intel Xeon).", "Together these used 41 vCPU-minutes."]}}